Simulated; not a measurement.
{"formula": "C2H2ClN3", "space_group": "Pca2_1", "property": "Bader charges", "method": {"name": "r²SCAN+rVV10, with Bader's analysis of the density", "program": "our DFT code", "known_error": "In our tests on over 100 crystals, our DFT code's and VASP's mean charges of an element differed by 0.01 e in the median, and by about 0.3 e at most, in perchlorates, where our DFT code's match a calculation with all the electrons."}, "notes": ["Sites are numbered by element in the order of the structure's list, and are given only where an element's atoms differ by 0.05 e or more.", "A Bader charge is not an oxidation state: in a salt it's usually smaller, and in an alloy it also counts how the atoms share the space.", "Our own script averages the atoms' charges, and gives any maximum of the density on a bond between two like atoms of a non-metal or metalloid to those atoms.", "The remaining notes are on the crystal's structure and ground state.", "In a crystal of molecules, the gap in r²SCAN+rVV10 was typically 35 to 45% narrower than by G₀W₀ in our tests."], "values": {"mean_charges_e": {"C": 1.15, "H": 0.36, "N": -0.95, "Cl": -0.17}, "charges_of_unlike_sites_e": {"C1": 1.22, "C2": 1.08, "H1": 0.18, "H2": 0.55, "N1": -0.71, "N2": -0.89, "N3": -1.26}, "mean_basin_volumes_Å3": {"C": 7.3, "H": 3.9, "N": 14.3, "Cl": 28.0}}, "structure": {"cell": {"a": 10.637, "b": 3.585, "c": 9.777}, "sites": [["C", "4a", 0.1307, 0.2352, 0], ["C", "4a", 0.2113, 0.0101, 0.403], ["H", "4a", 0.1202, 0.8928, 0.379], ["H", "4a", 0.2093, 0.0784, 0.703], ["N", "4a", 0.0994, 0.2458, 0.8696], ["N", "4a", 0.2028, 0.0987, 0.8093], ["N", "4a", 0.2455, 0.0923, 0.0272], ["Cl", "4a", 0.0341, 0.395, 0.1257]], "relaxed_in": "r²SCAN+rVV10", "starting_structure": "a measured one from the Crystallography Open Database"}, "ground_state": {"method": "r²SCAN+rVV10", "program": "our DFT code", "energy_above_hull_meV_per_atom": 265, "magnetic_order": "none"}, "notes_on_the_results": {"notes": ["The remaining notes are on the crystal's structure and ground state.", "Its volume ends 7% smaller than in the measured structure from which it began. The calculation leaves out thermal and zero-point expansion."]}, "run_times": {"this_property": ["Our DFT code, r²SCAN+rVV10 single point with Bader charges (32 atoms, 108 k-points): 20 s on 16 vCPUs (AMD EPYC)."]}}